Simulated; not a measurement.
{"formula": "SbO2F", "space_group": "C2/c", "property": "large polarons", "method": {"name": "r²SCAN, by Fröhlich's model and Feynman's solution of it, from the band masses, the Born charges and the vibrations at Γ", "program": "dft", "known_error": "In our tests on six simple semiconductors and halides, the electrons' coupling lay within 20% of the value that follows from measurements in five (listed by Devreese, arXiv:cond-mat/0004497) and was half of it in CuCl (whose measured phonon we took from memory), and holes, edges of d or f bands and compounds of Pb, Bi or Po weren't tested."}, "notes": ["Spin–orbit coupling is left out. Where an edge is made of the levels of Sb, other than s levels, it can change that carrier's mass severalfold, and the other values change with the mass.", "Masses are in electron masses, at the polar phonons' energy from each band edge, and α is the Fröhlich coupling. The model leaves out short-range forces, which can trap a carrier whatever its α.", "Here k is in the reciprocal vectors of the cell that is given.", "The remaining notes are on the crystal's structure and ground state.", "The gap in r²SCAN is typically 20 to 30% too narrow, by our tests."], "caution": "Some of these results are doubtful; see the notes after them.", "structure": {"cell": {"a": 9.114, "b": 4.899, "c": 5.252, "beta": 120.86}, "sites": [["Sb", "4c", 0.25, 0.25, 0], ["O", "8f", 0.1867, 0.0707, 0.2545], ["F", "4e", 0, 0.6145, 0.25]], "relaxed_in": "r²SCAN", "starting_structure": "a calculated one from the Materials Project"}, "values": {"electron_frohlich_coupling": 2.04, "electron_polaron_binding_meV": 126, "electron_polaron_mass_m_e": 0.77, "hole_frohlich_coupling": 7.8, "hole_polaron_binding_meV": null, "hole_polaron_mass_m_e": null, "mean_longitudinal_polar_phonon_meV": 60}, "ground_state": {"method": "r²SCAN", "program": "dft", "energy_above_hull_meV_per_atom": 40, "magnetic_order": "none"}, "notes_on_the_results": {"notes": ["ε∞ is 3.64 and ε₀ is 10.7, and 1/ε∞ − 1/ε₀, as a mean over directions, is 0.181. The longitudinal polar modes that screen most lie between 33 and 111 meV. One mean stands for them only roughly.", "Electrons, at Γ: the conductivity mass is 0.52, and α uses ⟨√m⟩² = 0.53. Summed over the polar modes, α is 2.04, and with a mean phonon of 60 meV the length √(ħ/2mω) is 11.0 Å. The polaron is bound by 126 meV, and its mass is 0.77.", "Holes, at the zone-boundary point k = (0.5, 0.5, −0.5): the conductivity mass is 6.3, and α uses ⟨√m⟩² = 7.9. Summed over the polar modes, α is 7.80, and with a mean phonon of 60 meV the length √(ħ/2mω) is 2.8 Å. The polaron is bound by 565 meV, and its mass is 980. With the band's anisotropy, the coupling is taken to add to the polaron's mass as α = 10.63 would in a round band. By direction and band, the masses run from about 2.8 to 36 or more, so one mass stands for them only roughly. The polaron's binding and mass count as no value, since so strongly coupled a carrier may well trap itself and hop, which a large polaron's model doesn't describe.", "The remaining notes are on the crystal's structure and ground state.", "The crystal lies 40 meV per atom above another structure of this formula, one from our own calculations in space group P2_1/c, whose strongest bonds, judged by their lengths, form layers."]}, "run_times": {"this_property": ["r²SCAN DFPT Γ-point phonons, permittivity and Born charges with their ground state (8 atoms, 144 k-points, further k-points of its own for the field's response): 23 s on 16 vCPUs (Intel Xeon).", "r²SCAN single point with band energies, 2 runs (8 atoms, 120 k-points): 10 s (bands at 105 k-points) and 13 s (bands at 189 k-points) on 4 vCPUs (Intel Xeon).", "Together these used 7.7 vCPU-minutes."]}}